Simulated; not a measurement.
{"formula": "CsRb2OsO4", "space_group": "I-4m2", "property": "refractive index and optical absorption", "method": {"name": "r²SCAN by independent particles, moved to HSE06's gap, without excitons, local fields, phonons or spin–orbit coupling", "program": "dft", "known_error": "We have no test on magnets, and in our tests on 54 other crystals with direct gaps over 1.2 eV, it missed the refractive index measured below the gap by 3% on average."}, "notes": ["Spin–orbit coupling, which is left out, may change the gap and this spectrum.", "The onsets share the error of HSE06's gap. In our one test on a magnet of a 4d or 5d metal HSE06's gap was about 2 eV wider than the measured one, and in 44 magnetic insulators of 3d metals it missed by 0.7 eV on average.", "The remaining notes are on the crystal's structure and ground state.", "The magnetic orders were compared without spin–orbit coupling, which is strong on Os, and can change which is lowest.", "r²SCAN can choose the wrong magnetic order, or give one to a crystal that really has none."], "caution": "Some of these results are doubtful; see the notes after them.", "structure": {"cell": {"a": 6.616, "c": 7.753}, "sites": [["Cs", "2a", 0, 0, 0], ["Rb", "2b", 0, 0, 0.5], ["Rb", "2c", 0, 0.5, 0.25], ["Os", "2d", 0, 0.5, 0.75], ["O", "8h", 0.3035, 0.8035, 0.25]], "relaxed_in": "r²SCAN", "starting_structure": "a calculated one from the Alexandria database"}, "values": {"refractive_index_at_long_wavelengths": 1.91, "electronic_permittivity": 3.64, "refractive_index_at_589_nm": 1.97, "refractive_index_at_589_nm_by_polarisation": {"across c": 2.08, "along c": 1.74}, "birefringence_at_long_wavelengths": 0.292, "birefringence_at_589_nm": 0.343, "abbe_number": null, "onset_of_direct_absorption_at_1_per_μm_eV": 2.7, "onset_above_band_gap_eV": 0.95, "onset_of_direct_absorption_at_10_per_μm_eV": 4.15, "direct_absorption_at_589_nm_per_μm": 0.29, "efficiency_of_an_ideal_solar_cell_0.5_μm_thick_by_direct_absorption_percent": 4.3}, "ground_state": {"method": "r²SCAN", "program": "dft", "energy_above_hull_meV_per_atom": 6, "magnetic_order": "antiferromagnetic", "kind_of_order_is_decided_in_this_method": false}, "notes_on_the_results": {"notes": ["Every transition is moved up by 1.35 eV, which makes the least direct gap 1.76 eV, as in HSE06. That is also its band gap.", "The transition across r²SCAN's least direct gap is forbidden or nearly so: its Kane energy 2|p|²/m is under 0.01 eV. The first transition at that point whose mean Kane energy is 1 eV or more lies 2.88 eV higher.", "Direct absorption that is under 1 per μm, but can still matter in a thick piece, begins at the least direct gap of 1.76 eV.", "Some polarisation reaches 1 per μm at 2.65 eV, and at 2.78 eV all of them do, a spread of 0.14 eV. By axis, it is first reached at 2.70 eV across c and 2.65 eV along c.", "Up to 9 eV, the mean ε₂, smoothed by 0.1 eV, has 6 peaks, of which the lowest in energy and the most prominent are 0.27 at 2.8 eV, 10 at 4.9 eV, 4.7 at 6.1 eV and 2.5 at 6.9 eV.", "Light of 589 nm lies above the direct gap, so the index there is the real part of a complex one, which we haven't tested and which can change fast with the wavelength. The mean index rises by 0.0691 from 656 to 486 nm, for an Abbe number of 14.1, which doesn't count, since the crystal absorbs at or near those wavelengths.", "Sunlight (AM1.5G) offers 20.9 mA/cm² above the band gap of 1.76 eV, of which a film 500 nm thick on a mirror, with no reflection at its front, absorbs 3.3. With only the radiative loss of a perfect absorber with that gap, a film's efficiency would be 4.3%. That is as uncertain as the absorption near the edge.", "The shift exceeds the gap that it corrects, so the strength of the absorption near the edge is uncertain. Where that absorption is strong, the index is uncertain too, even at long wavelengths. In a magnet one shift for all transitions is crude, and those within an ion's own shell, which colour many such crystals, are missing. Its magnetic order, with its orbitals, has less symmetry than the given structure, and so adds to any difference between polarisations. Domains, or warmth, would average that part out. If p, d or f levels of Os form a band edge, spin–orbit coupling mixes them, which can brighten a weak or forbidden transition, though not one that parity forbids, and can shrink the spread between polarisations.", "The order of its spins splits polarisations that the given structure makes alike, so the spread of the onsets is unsure, and the birefringence may owe something to that order.", "HSE06 can hold up moments and open a false gap in a compound of a 4d or 5d metal that is really a metal, as many ruthenates and molybdates are.", "The remaining notes are on the crystal's structure and ground state.", "The magnetic order is undecided, since the lowest states are too close to rank with confidence.", "The gap depends on the order: in r²SCAN and on the same k-points, another state, with a net moment of 1.0 μB per formula unit, has a gap that is 0.12 eV narrower.", "A distortion to a lower symmetry strains the crystal by up to 0.8% and shifts atoms by up to 0.03 Å, which is averaged out in the structure that is given.", "Without a U, the gap in r²SCAN of a compound with moments on an open d shell can be several times too narrow."]}, "run_times": {"this_property": ["HSE06 single point with band energies (16 atoms, 32 k-points, bands at 1 k-point, spin-polarised): 26 s on 16 vCPUs (AMD EPYC).", "r²SCAN single point with independent-particle optics (16 atoms, 108 k-points, 142 bands, k·p interpolation between the k-points, spin-polarised): 1.7 min on 16 vCPUs (Intel Xeon).", "r²SCAN single point with independent-particle optics (16 atoms, 108 k-points, 1 k-point for the optics, 30 empty bands, spin-polarised): 48 s on 16 vCPUs (Intel Xeon).", "Together these used 46 vCPU-minutes."]}}